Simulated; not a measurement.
{"formula": "Fe2CoSi", "space_group": "F-43m", "property": "surface energy and work function", "of": {"face": "(1 1 1)", "terminations": ["Fe, with Si at 0.80 Å beneath it as cut", "Fe, with Co at 0.80 Å beneath it as cut"]}, "method": {"name": "r²SCAN on a slab", "program": "dft", "known_error": "In our r²SCAN tests on four faces of Fe and Ni, work functions were 0.25 to 1.0 eV too low, and Fe's mean surface energy matched measurement; other magnets' are untested."}, "notes": ["Those differ slightly, which adds to the error of any difference between the runs, and can by itself fail a check.", "The slab was started in the crystal's magnetic order, and no other was tried at the face.", "The surface stress is rough: in our test on one face of a metal, it went from 0.8 to 1.9 N/m with the mesh and the thickness.", "The moments are sizes, for each element's outermost atoms, however deep those lie. Each is within a sphere whose radius is about 0.4 of its atom's shortest bond, so a change in that bond at the face changes the value by that alone.", "The cut breaks 29.8 Fe–Co (2.41 to 2.78 Å), 29.8 Fe–Si (2.41 to 2.78 Å), 22.4 Fe–Fe (2.41 Å) and 7.5 Co–Si (2.41 Å) bonds per nm², for the two new faces together.", "The slab's two sides differ, so its energy and stress are their means, and any pair of numbers is in the order of the terminations.", "The slab is bare and stoichiometric. A learned potential (PET-OMat) chose its cut and starting positions, from which r²SCAN relaxed it, with its middle held. A reconstruction may have been missed, and no other thickness was tried.", "The remaining notes are on the crystal's structure and ground state.", "r²SCAN puts the magnetic metals Cr, Fe and Co too low in energy beside many of their compounds, so one that has been made can seem unstable, most of all where that element is among its competing phases.", "r²SCAN can give a metal moments that are too large, or that the real one lacks, and can choose the wrong order."], "values": {"mean_surface_energy_J_per_m2": 2.56, "work_function_eV": [3.58, 4.15], "mean_tensile_surface_stress_averaged_over_directions_N_per_m": 1.4, "outer_atoms_move_out_from_slab_middle_A": [{"Fe": -0.07}, {"Fe": -0.06}], "moment_within_spheres_of_topmost_atoms_μB": [{"Fe": 2.74, "Co": 1.24}, {"Fe": 3.04, "Co": 1.24}], "their_moment_within_spheres_in_the_crystal_μB": [{"Fe": 1.58, "Co": 1.2}, {"Fe": 2.81, "Co": 1.2}]}, "structure": {"cell": {"a": 5.566}, "sites": [["Fe", "4a", 0, 0, 0], ["Fe", "4c", 0.25, 0.25, 0.25], ["Co", "4b", 0.5, 0.5, 0.5], ["Si", "4d", 0.75, 0.75, 0.75]], "relaxed_in": "r²SCAN", "starting_structure": "a calculated one from the Materials Project", "slab": {"atoms": 16, "thickness_A": 12.9, "surface_cell": {"a": 3.94, "b": 3.94, "gamma": 120.0}}}, "ground_state": {"method": "r²SCAN", "program": "dft", "energy_above_hull_meV_per_atom": 13, "magnetic_order": "ferromagnetic"}, "notes_on_the_results": {"notes": ["Another cut of this face gives 2.53 J/m², as the mean of its two sides."]}, "run_times": {"this_property": ["The learned potential PET-OMat, first guess at the structure, which DFT may not use (4 atoms): 9 s on 4 vCPUs (Intel Xeon).", "The learned potential PET-OMat, screening and relaxations of candidate slabs, 3 runs (at most 96 atoms): from 18 s (1 face) to 49 s (7 faces) on 16 vCPUs (AMD EPYC), summing to 89 s.", "r²SCAN relaxation in a fixed cell (24 atoms, 70 k-points, spin-polarised, cell with vacuum, 5 steps): 7 s on one H100 GPU.", "r²SCAN single point (24 atoms, 140 k-points, spin-polarised, cell with vacuum): 3.3 min on 16 vCPUs (Intel Xeon).", "r²SCAN single point, 3 runs (spin-polarised): from 2.4 min (16 atoms, 196 k-points, cell with vacuum) to 11 min (4 atoms, 4,620 k-points) on 4 vCPUs, summing to 22 min.", "r²SCAN relaxation in a fixed cell (16 atoms, 100 k-points, spin-polarised, cell with vacuum, 5 steps): 70 s on 16 vCPUs (AMD EPYC).", "r²SCAN relaxation in a fixed cell, 3 runs (spin-polarised, cell with vacuum): from 47 s (16 atoms, 100 k-points, 5 steps) to 2.5 min (32 atoms, 60 k-points, 6 steps) on 16 vCPUs (AMD EPYC), summing to 4.8 min.", "r²SCAN single point, 5 runs (spin-polarised): from 41 s (16 atoms, 196 k-points, cell with vacuum) to 3.0 min (32 atoms, 112 k-points, cell with vacuum) on 16 vCPUs (AMD EPYC), summing to 7.4 min.", "r²SCAN single point (4 atoms, 4,704 k-points, spin-polarised): 90 s on 4 vCPUs (AMD EPYC).", "Together these used 6.4 vCPU-hours and 7 s of an H100.", "These runs were for 5 cuts of its faces together."]}}